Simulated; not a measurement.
{"formula": "Ba7BrClF12", "space_group": "P-6", "property": "orbital make-up of the electronic states", "method": {"name": "r²SCAN, with Löwdin's projections of the states", "program": "our DFT code", "known_error": "In our tests on 61 crystals, our DFT code and VASP agreed within 0.05 eV on a centre and 1 point on a share nine times in ten, but another choice of orbitals often changes a share by 10 to 60% of itself, and typically moves a centre by 0.1 eV, or by 0.3 for an early metal's d and 0.7 for a metal's p."}, "notes": ["Our DFT code projects the states on free atoms' orbitals, made orthogonal by Löwdin's method, and our own script averages over energy, so counts and shares are approximate.", "A shell's centre is the mean energy of the middle 80% of its filled states, over all its element's atoms, and its marks are the means around their 10% and 90% points. Its count includes its share of the bonds, so a formally empty shell has one too.", "What a shell has below the lowest energy that is counted, as in the 2s bands of N, O and F, is left out, so its count can be short.", "Energies are from the valence-band top, and states are counted down to −12 eV, or −17 for Ba 5p. A shell may have gaps between its marks, so its centre is a mean and needn't be a level. Weight in a distant band can pull a mark far out, and the centre too.", "The shares of the highest filled and the lowest empty state are means over any states that are degenerate with them. Those within 0.3 eV can differ, since a flatter band nearby can outweigh that state.", "The rest of the states lies in shells that aren't named, such as most elements' outer s, or in no orbital, as between the atoms. Most metals' empty p shells aren't projected on, so their neighbours' counts and shares take in part of that weight.", "The empty d shell of Ba is projected on for the shares, and not for the counts.", "The d shell of Ba is wide enough to take in part of the neighbours' states, so its weight in the filled states can be too high.", "These states are calculated without spin–orbit coupling, which would split Ba 5p and Br 4p.", "The remaining notes are on the crystal's structure and ground state.", "The gap of a halide in r²SCAN is typically 25 to 35% too narrow, by our tests."], "values": {"filled_shells": {"Ba 5p": {"electrons_per_atom": 5.9, "centre_eV": -9.52, "lower_mark_eV": -9.8, "upper_mark_eV": -8.4}, "Br 4p": {"electrons_per_atom": 5.8, "centre_eV": -0.31, "lower_mark_eV": -1.3, "upper_mark_eV": -0.1}, "Cl 3p": {"electrons_per_atom": 5.8, "centre_eV": -0.95, "lower_mark_eV": -2.0, "upper_mark_eV": -0.8}, "F 2p": {"electrons_per_atom": 5.8, "centre_eV": -1.93, "lower_mark_eV": -2.6, "upper_mark_eV": -1.4}}, "shares_within_0.3_eV_of_the_valence_band_top_percent": {"Br 4p": 82, "F 2p": 10, "Ba 5d": 4, "Cl 3p": 1, "the rest": 3}, "shares_within_0.3_eV_of_the_conduction_band_bottom_percent": {"Ba 5d": 76, "F 2p": 2, "the rest": 22}, "shares_of_the_highest_filled_state_percent": {"Br 4p": 89, "F 2p": 5, "Ba 5d": 4, "the rest": 1}, "shares_of_the_lowest_empty_state_percent": {"Ba 5d": 74, "F 2p": 1, "the rest": 25}}, "structure": {"cell": {"a": 10.663, "c": 4.204}, "sites": [["Ba", "1a", 0, 0, 0], ["Ba", "3j", 0.4103, 0.1071, 0], ["Ba", "3k", 0.1078, 0.7128, 0.5], ["Br", "1c", "1/3", "2/3", 0], ["Cl", "1f", "2/3", "1/3", 0.5], ["F", "3j", 0.1213, 0.2759, 0], ["F", "3j", 0.4297, 0.3646, 0], ["F", "3k", 0.048, 0.4366, 0.5], ["F", "3k", 0.2138, 0.1144, 0.5]], "relaxed_in": "r²SCAN", "starting_structure": "a calculated one from the Materials Project"}, "ground_state": {"method": "r²SCAN", "program": "our DFT code", "energy_above_hull_meV_per_atom": 3, "magnetic_order": "none"}, "notes_on_the_results": {"notes": ["The highest energy at which Ba 5p holds most of the states is −9.21 eV, and the next band begins 6.40 eV above that."]}, "run_times": {"this_property": ["Our DFT code, r²SCAN single point with density of states, 2 runs (21 atoms, 54 k-points, 468-point k-mesh for the density of states): 37 to 68 s each on 16 vCPUs.", "Of these, the runs added for the analysis of the shells (methods run: r²SCAN) used 18 vCPU-minutes.", "Of these, the runs added for the analysis of the band edges (methods run: r²SCAN) used 9.9 vCPU-minutes.", "A calculation may also rest on runs that weren't added for it."]}}